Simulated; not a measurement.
{"formula": "RbKNpO4", "space_group": "I4mm", "property": "electric field gradients and quadrupole couplings", "method": {"name": "r²SCAN+U (U = 1 eV on Np)", "program": "dft", "known_error": "In our tests on 74 crystals, none a known magnet or with a U, 83 quadrupole couplings lay typically 10% from the measured ones, but small ones can be far off, and in four salts with nearly degenerate d orbitals Fe's Mössbauer splittings were mostly 1.6 to 3 times too large."}, "notes": ["The gradients are for atoms at rest. Vzz is the tensor's principal value of largest size. A coupling is the size of eQVzz/h, for the isotope's tabulated quadrupole moment Q (Stone, IAEA, INDC(NDS)-0833, 2021). A site's number counts its element's sites in the structure's order.", "Spin–orbit coupling is left out, which can move the gradients at and beside Np. In our tests it moved some heavy elements' by next to nothing, and Bi's in Bi₂Se₃ by over half.", "The gradients are those of the magnetic state, whose order, uneven filling of the orbitals or slight distortion can give a site a gradient or an asymmetry that the structure's symmetry forbids. Where it makes a site's atoms differ, the largest is given. An NQR line leaves out the hyperfine field of that order, which would split it.", "The remaining notes are on the crystal's structure and ground state.", "The ground state's moments on neptunium are the spins alone, without the orbital moments that spin–orbit coupling brings. The real moments on neptunium, and their order, may be quite different, or they may vanish.", "With spin–orbit coupling a gap in r²SCAN+U is usually too narrow, so it needn't be nearer the real one than the gap without.", "r²SCAN+U can choose the wrong magnetic order, or give one to a crystal that really has none."], "caution": "Some of these results are doubtful; see the notes after them.", "structure": {"cell": {"a": 4.327, "c": 13.533}, "sites": [["Rb", "2a", 0, 0, 0], ["K", "2a", 0, 0, 0.3003], ["Np", "2a", 0, 0, 0.6539], ["O", "2a", 0, 0, 0.5131], ["O", "2a", 0, 0, 0.7942], ["O", "4b", 0, 0.5, 0.1556]], "relaxed_in": "r²SCAN+U (U = 1 eV on Np)", "starting_structure": "a calculated one from the Alexandria database"}, "values": {"sites": {"Rb": {"Vzz_1e21_V_per_m2": -2.45, "asymmetry": 0.0, "isotope": "87Rb", "quadrupole_coupling_size_MHz": 7.92, "highest_NQR_line_MHz": 3.96}, "K": {"Vzz_1e21_V_per_m2": -0.54, "asymmetry": 0.0, "Vzz_axis": "along c (towards a neighbouring O)", "isotope": "39K", "quadrupole_coupling_size_MHz": 0.784, "highest_NQR_line_MHz": 0.392}, "Np": {"Vzz_1e21_V_per_m2": null}, "O1": {"Vzz_1e21_V_per_m2": 3.7, "asymmetry": 0.0, "isotope": "17O", "quadrupole_coupling_size_MHz": 2.29, "highest_NQR_line_MHz": 0.687}, "O2": {"Vzz_1e21_V_per_m2": 3.28, "asymmetry": 0.0, "isotope": "17O", "quadrupole_coupling_size_MHz": 2.03, "highest_NQR_line_MHz": 0.608}, "O3": {"Vzz_1e21_V_per_m2": -3.82, "asymmetry": 0.88, "isotope": "17O", "quadrupole_coupling_size_MHz": 2.36, "highest_NQR_line_MHz": 0.637}}}, "ground_state": {"method": "r²SCAN+U", "program": "dft", "energy_above_hull_meV_per_atom": 4, "magnetic_order": "antiferromagnetic"}, "notes_on_the_results": {"notes": ["In 10²¹ V/m², Vzz comes out as +45.9 (asymmetry 0.00) at Np. That isn't given as a value, since the f shell may be partly filled, and this calculation can't be relied on for which of its orbitals are filled.", "Where the asymmetry is near 1, Vzz's sign and axis say little.", "The remaining notes are on the crystal's structure and ground state.", "The electrons with a U may settle in several states, and this is the lowest that a search found in this cell."]}, "run_times": {"this_property": ["r²SCAN+U single point with electric field gradients (14 atoms, 144 k-points, spin-polarised): 53 s on 16 vCPUs (Intel Xeon)."]}}